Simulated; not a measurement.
{"title": "the dangling bond of (*Si)(*SiH)₂Si• taking I from CF₃I, on Si(110), with one H on each top Si atom", "sort": "a dangling bond's halogenation", "process": "chemical etching, by neutral molecules or atoms in a vacuum, with no ions, light or solvent", "equation": "(*Si)(*SiH)₂Si• + CF₃I(g) → (*Si)(*SiH)₂SiI + CF₃(g)", "notation": "A star marks an atom that is bound to the rest of the solid, a dot a dangling bond, and (g) one molecule or atom in the gas.", "surface": "Si(110), with one H on each top Si atom. On the reacting Si atom, H was taken off, which leaves a dangling bond.", "molecules": ["CF₃I, trifluoroiodomethane"], "series": [{"series": "A dangling bond takes a halogen from a molecule (the surface: Si(110), with one H on each top Si atom; the site: 1; the atom's end groups: none; the atom's bonds to the solid: 3)", "what_changes": "the etchant", "here": "CF₃I"}, {"series": "A dangling bond takes a halogen from a molecule (the etchant: CF₃I; the atom's end groups: none; the atom's bonds to the solid: 3)", "what_changes": "the surface and its site", "here": "Si(110), with one H on each top Si atom; site 1; (*Si)(*SiH)₂Si"}], "method": {"slab": "The slab was cut from the bulk crystal, with 5 atomic layers and an H-capped back. The lowest layer and its H are held. For this record DFT relaxed all but the 24 held atoms of the slab's 83 (Si₆₀H₂₃), in a periodic cell of 11.53 by 10.87 Å at 90° (1.25 nm²) that is 27.5 Å high. The cell's sides and the held atoms' places were set beforehand, with our DFT code, another plane-wave PAW code.", "dft": "Plane-wave PAW DFT in VASP 6.6.1, with a cutoff of 500 eV, a 2×2 mesh of k-points shifted from Γ by 0.5 and 0.5 of a step, Gaussian smearing of 0.01 eV and a dipole correction. Each gas is one molecule in a box, at the same cutoff. The PAW datasets are VASP's C_GW_new, F_GW_new, H_GW, I and Si, whose projectors are applied in real space on slabs. Structures were converged on r²SCAN+rVV10's own forces, to 0.03 eV/Å unless a doubt says otherwise, by our optimiser, in which a learned potential only chooses the next point. Each energy is then a single point from a fresh start, with its total moment held at a whole number. Where a closed shell on a slab had orbitals that polarise easily, or a narrow gap, a start with opposed moments was tried too, and a triplet if that won, if the gap was narrow or, in r²SCAN+rVV10, if one atom had filled and empty levels close together. A molecule with a small gap was tried at other total moments. Other methods began from r²SCAN+rVV10's moments, and on a slab kept an open shell's total. The lowest state is given, and that search can miss a lower one. The values in HSE06-D3(BJ), rev-vdW-DF2 and RPBE are such single points on r²SCAN+rVV10's structures, and not those methods' own minima or saddles. RPBE has no dispersion term, so can put a state that dispersion binds, as it does a large adsorbed molecule, far too high. Short launches in RPBE start each run, seed its spins, and print the charges of r²SCAN+rVV10's orbitals, which they then hold still. Their energies and forces, of which VASP can warn, aren't used. HSE06's exact exchange is on VASP's coarser grid (PRECFOCK = Fast), which by an estimate puts about 1% of such cases off by 0.02 to 0.05 eV, or over 10% of a small value.", "search": "Paths were searched with the potential PET-MAD (PET-MAD-S 1.6, learned from r²SCAN without spin), with D3(BJ) added. From 1 choice of reacting atoms it relaxed 112 poses with the bonds half made, tried to climb from 19 of them to saddles, and drove the bonds from 10 other starts, and found 10 paths, repeats included. 2 of the lowest paths were then tried in DFT. The record gives one that runs downhill from the gas if there is one, and otherwise the lowest, preferring those without side reactions. Each saddle has a negative curvature in DFT, and was followed down on both sides. A lower path, or another reaction altogether, may exist. Any barrier between the gas and the path's start wasn't searched for in DFT. Beside those counts, a second search from 40 new starts, with another learned potential, offered DFT two further paths. The path that is given came from it. The lowest product was also sought by a second search, from new starts.", "clusters": "A value “on a cluster” is the slab's in HSE06-D3(BJ), plus the named method's less HSE06-D3(BJ)'s on CH9F3ISi4, which is cut from each structure around the reacting atoms, with H on its 7 cut bonds. A gas is its own cluster. Those runs are PySCF's, all-electron and scalar-relativistic (X2C), with density fitting and no counterpoise correction. The functionals are in x2c-TZVPPall with added diffuse functions, and the VV10 and rVV10 terms are evaluated on densities that were converged without them. Whatever the cluster leaves out, such as most of a molecule's binding by dispersion, stays the hybrid's. As a test of the cut, the change from r²SCAN+rVV10 to HSE06-D3(BJ) in the reaction energy differs by 0.07 eV between cluster and slab, or 11% of that value. In six steps of deposition, ωB97M-V's values on a cluster lay a mean 0.07 eV (6%) from its values on the whole slab in our DFT code, mostly binding more, and 0.19 eV (25%) for one adsorption.", "zero_point_terms": "They are harmonic, from the vibrations of 11 atoms at and around the reacting bonds, with all the others held. DFT's are from central differences of 0.03 Å, which soften the turning of an X–H, so that a free H₂'s or HF's reads up to about 200i cm⁻¹. "}, "known_errors": ["For five abstractions of H from silanes and germane by H or Br atoms in the gas, whose measured activation energies are 0.03 to 0.22 eV, r²SCAN+rVV10 and HSE06-D3(BJ) gave no barrier, and CCSD(T) on r²SCAN+rVV10's paths was 67% too low, so all missed our mark. These checks, and any counts of repeated searches, are from calculations in our DFT code, another code. The quickest 26 of 28 steps that were searched afresh in both codes had the same sort of outcome, though in one a search found only a part of the path. Their r²SCAN+rVV10 barriers and other energies differed by a mean 0.018 eV (under 2%), and by at most 0.05 eV but for two reaction energies (0.13 and 0.28 eV), whose searches probably found different products. The other 2 weren't compared.", "In a random 44 steps with a whole barrier, a harder search from another seed moved that by a mean 0.04 eV (3%), and lowered no highest saddle by over 0.05 eV, but in two it found only a barrier 0.3 or 0.5 eV (5 or 48%) higher. Of eight with a partial or stray path, it lowered one by 1.05 eV (75% of those barriers' mean). Of 11 with no barrier, it gave a saddle in one. ", "Energies are electronic ones, extrapolated to no smearing, with no zero-point, thermal or entropy terms and no spin–orbit coupling. They hold for this slab and coverage, and the slab's size wasn't varied for this case."], "doubts": ["Semilocal DFT spreads an unpaired electron too widely, which usually lowers a radical's barriers, and can remove them.", "Some of these results are doubtful; see the notes after them."], "reacting_bonds": {"mechanism_searched": "The reacting Si atom takes I from the molecule, whose rest leaves as a radical.", "site_and_mechanism": "directly", "bonds_to_form": ["Si49–I88"], "bonds_to_break": ["I88–C84"]}, "outcome": "One saddle was found on the path. The step's largest rise is from the path's end to the products apart.", "values": [{"quantity": "barrier", "definition": "The energy of the saddle less that of the path's start.", "eV": {"r²SCAN+rVV10": 0.03, "HSE06-D3(BJ)": 0.01, "rev-vdW-DF2": 0.02, "RPBE": -0.01, "ωB97M-V on a cluster": 0.02}, "agreement": "The slab's 3 methods with dispersion span 0.02 eV.", "zero_point_term_to_add_eV": {"r²SCAN+rVV10": 0.0}}, {"quantity": "saddle's energy from the gas", "definition": "The energy of the saddle less that of the reactants apart. It's negative where the saddle lies below the gas's level.", "eV": {"r²SCAN+rVV10": -0.24, "HSE06-D3(BJ)": -0.32, "rev-vdW-DF2": -0.26, "RPBE": 0.11, "ωB97M-V on a cluster": -0.27}, "agreement": "The slab's 3 methods with dispersion agree on the sign, and span 0.08 eV, or 33% of r²SCAN+rVV10's value. RPBE, without dispersion, has the opposite sign to r²SCAN+rVV10.", "zero_point_term_to_add_eV": {"r²SCAN+rVV10": 0.0}}, {"quantity": "reverse barrier", "definition": "The energy of the saddle less that of the path's end.", "eV": {"r²SCAN+rVV10": 0.52, "HSE06-D3(BJ)": 0.55, "rev-vdW-DF2": 0.4, "RPBE": 0.28, "ωB97M-V on a cluster": 0.5}, "agreement": "The slab's 3 methods with dispersion span 0.15 eV, or 29% of r²SCAN+rVV10's value.", "zero_point_term_to_add_eV": {"r²SCAN+rVV10": 0.01}}, {"quantity": "largest rise", "definition": "Each method's own largest rise from one state to a later one, between the reactants and the products, among the states that it calculated. In r²SCAN+rVV10 it's from the path's end to the products apart.", "eV": {"r²SCAN+rVV10": 0.16, "HSE06-D3(BJ)": 0.12, "rev-vdW-DF2": 0.17, "RPBE": 0.13, "ωB97M-V on a cluster": 0.11}, "agreement": "The slab's 3 methods with dispersion span 0.05 eV, or 31% of r²SCAN+rVV10's value.", "zero_point_term_to_add_eV": {"r²SCAN+rVV10": -0.01}}, {"quantity": "adsorption energy", "definition": "The energy of the path's start less that of the reactants apart. It's negative where the gas binds, before it reacts. Only places near the reacting sites were searched.", "eV": {"r²SCAN+rVV10": -0.27, "HSE06-D3(BJ)": -0.33, "rev-vdW-DF2": -0.28, "RPBE": 0.13, "ωB97M-V on a cluster": -0.3}, "agreement": "The slab's 3 methods with dispersion agree on the sign, and span 0.06 eV, or 22% of r²SCAN+rVV10's value. RPBE, without dispersion, has the opposite sign to r²SCAN+rVV10.", "zero_point_term_to_add_eV": {"r²SCAN+rVV10": 0.0}}, {"quantity": "reaction energy", "definition": "The energy of the products apart less that of the reactants apart. It's negative where the step releases energy. The surface after was relaxed from this path's end, and may not be in its lowest form.", "eV": {"r²SCAN+rVV10": -0.6, "HSE06-D3(BJ)": -0.75, "rev-vdW-DF2": -0.49, "RPBE": -0.23, "ωB97M-V on a cluster": -0.66}, "agreement": "The slab's 3 methods with dispersion agree on the sign, and span 0.26 eV, or 43% of r²SCAN+rVV10's value. RPBE, without dispersion, has the same sign as r²SCAN+rVV10.", "zero_point_term_to_add_eV": {"r²SCAN+rVV10": -0.02}}, {"quantity": "reaction energy before anything leaves", "definition": "The energy of the path's end less that of the reactants apart.", "eV": {"r²SCAN+rVV10": -0.76, "HSE06-D3(BJ)": -0.87, "rev-vdW-DF2": -0.66, "RPBE": -0.17, "ωB97M-V on a cluster": -0.77}, "agreement": "The slab's 3 methods with dispersion agree on the sign, and span 0.21 eV, or 28% of r²SCAN+rVV10's value. RPBE, without dispersion, has the same sign as r²SCAN+rVV10.", "zero_point_term_to_add_eV": {"r²SCAN+rVV10": -0.01}}, {"quantity": "desorption energy of what leaves", "definition": "The energy of the products apart less that of the path's end. It includes the surface's relaxation afterwards, and no barrier to it was searched for.", "eV": {"r²SCAN+rVV10": 0.16, "HSE06-D3(BJ)": 0.12, "rev-vdW-DF2": 0.17, "RPBE": -0.07, "ωB97M-V on a cluster": 0.11}, "agreement": "The slab's 3 methods with dispersion agree on the sign, and span 0.05 eV, or 31% of r²SCAN+rVV10's value. RPBE, without dispersion, has the opposite sign to r²SCAN+rVV10.", "zero_point_term_to_add_eV": {"r²SCAN+rVV10": -0.01}}], "rate_constants": {"about": "log₁₀ of rates in s⁻¹ over one saddle at one site, by harmonic transition-state theory. Each takes its method's energies, and r²SCAN+rVV10's quantum vibrations of the atoms that the zero-point terms cover, with those under 50 cm⁻¹ raised to that. The spread is that of the methods with dispersion. It isn't the whole error, since tunnelling, other paths, anharmonic motion and the other atoms' entropy are left out. None is given where a barrier is too low for the theory, or from a molecule that the method binds by under 3kT. They haven't been checked against measurements, and aren't rates of growth or etching.", "tables": [{"of": "From the gas over the saddle. It's for a free site and an ideal gas at 1 Torr, and holds while adsorbed molecules mostly desorb again. None is given where they would mostly fill the site.", "rates": [{"celsius": 25, "log10_per_second": {"r²SCAN+rVV10": 4.2, "HSE06-D3(BJ)": null, "rev-vdW-DF2": 4.5, "RPBE": -1.8, "ωB97M-V on a cluster": null}}, {"celsius": 250, "log10_per_second": {"r²SCAN+rVV10": 2.9, "HSE06-D3(BJ)": 3.6, "rev-vdW-DF2": 3.0, "RPBE": -0.5, "ωB97M-V on a cluster": 3.2}, "spread_in_decades": 0.7}, {"celsius": 600, "log10_per_second": {"r²SCAN+rVV10": 2.4, "HSE06-D3(BJ)": 2.8, "rev-vdW-DF2": 2.5, "RPBE": 0.3, "ωB97M-V on a cluster": 2.6}, "spread_in_decades": 0.4}]}, {"of": "Backwards from the path's end over the saddle. The molecule can desorb instead, so this doesn't rank gases by how readily they react.", "rates": [{"celsius": 25, "log10_per_second": {"r²SCAN+rVV10": 2.1, "HSE06-D3(BJ)": 1.5, "rev-vdW-DF2": 4.1, "RPBE": null, "ωB97M-V on a cluster": 2.5}, "spread_in_decades": 2.6}, {"celsius": 250, "log10_per_second": {"r²SCAN+rVV10": 5.8, "HSE06-D3(BJ)": null, "rev-vdW-DF2": 7.0, "RPBE": null, "ωB97M-V on a cluster": null}}]}]}, "notes": ["A separate search over sites and conformers found no product of this equation alone that lies more than 0.05 eV below this path's."], "states": {"about": "All of these are r²SCAN+rVV10's, unless a key names another method. An atom's number is its place in the cell, and a bonded neighbour is any atom within about 1.3 times the sum of the covalent radii, which at a saddle can be a mere contact. Energies count from the surface before the step, with any arriving gas far away. An imaginary wavenumber is from DFT's curvature along a direction that the optimiser's model gave, so its size is roughly a lower limit. Stiff vibrations are the harmonic ones above 1300 cm⁻¹, of the atoms around the reacting bonds alone. An atom's moment is that within its Voronoi cell. A slab's gap and edges are those of the whole thin slab at its k-points, surface states and underside included, so they aren't the material's own. Those points omit Γ, so they can overstate even the slab's gap, and serve only to compare states. Where a molecule has no bound empty level, its LUMO is a state of its box. The dipole is the whole cell's, and is positive where its positive end is on top. Bader's charges are left out where their basins were doubtful, and on a slab with covalent bonds between like atoms, where their signs can mislead. Hirshfeld's are on another scale, and are usually several times smaller. ", "in_order": [{"state": "the surface before the step", "is": "a minimum", "stiff_vibrations_per_cm": [2150, 2152], "bonded_neighbours_Å": {"Si49": "Si58 2.33, Si56 2.33, Si46 2.33"}, "hirshfeld_charges_e": {"Si49": 0.02}, "moments_muB": {"cell": 1.0, "Si49": 0.66}, "gap_eV": {"r²SCAN+rVV10": 1.21, "HSE06-D3(BJ)": 1.57}, "band_edges_from_the_vacuum_eV": {"r²SCAN+rVV10": {"highest_filled": -5.07, "lowest_empty": -3.87}, "HSE06-D3(BJ)": {"highest_filled": -5.28, "lowest_empty": -3.71}}, "dipole_e_Å": -0.01}, {"state": "the arriving gas", "is": "a molecule of CIF₃", "lengths_Å": {"I88–C84": 2.16}, "bonded_neighbours_Å": {"C84": "F86 1.33, F87 1.33, F85 1.33, I88 2.16", "I88": "C84 2.16"}, "hirshfeld_charges_e": {"C84": 0.25, "I88": 0.01}, "homo_lumo_gap_eV": {"r²SCAN+rVV10": 4.69, "HSE06-D3(BJ)": 5.58}}, {"state": "the path's start", "is": "a minimum", "energy_eV": -0.27, "lengths_Å": {"Si49–I88": 4.02, "I88–C84": 2.16}, "stiff_vibrations_per_cm": [2143, 2150], "bonded_neighbours_Å": {"Si49": "Si58 2.33, Si56 2.33, Si46 2.33", "C84": "F85 1.33, F87 1.33, F86 1.33, I88 2.16", "I88": "C84 2.16"}, "hirshfeld_charges_e": {"Si49": 0.01, "C84": 0.26, "I88": 0.07}, "moments_muB": {"cell": 1.0, "Si49": 0.63}, "gap_eV": {"r²SCAN+rVV10": 1.18, "HSE06-D3(BJ)": 1.55}, "dipole_e_Å": 0.0}, {"state": "the saddle", "is": "a saddle", "energy_eV": -0.24, "lengths_Å": {"Si49–I88": 3.87, "I88–C84": 2.16}, "angles_deg": {"C84–I88–Si49": 114}, "stiff_vibrations_per_cm": [2139, 2151], "bonded_neighbours_Å": {"Si49": "Si46 2.32, Si58 2.32, Si56 2.33", "C84": "F87 1.33, F85 1.33, F86 1.33, I88 2.16", "I88": "C84 2.16"}, "hirshfeld_charges_e": {"Si49": 0.01, "C84": 0.26, "I88": 0.07}, "moments_muB": {"cell": 1.0, "Si49": 0.63}, "gap_eV": {"r²SCAN+rVV10": 1.17, "HSE06-D3(BJ)": 1.52}, "dipole_e_Å": 0.0}, {"state": "the path's end", "is": "a minimum", "energy_eV": -0.76, "lengths_Å": {"Si49–I88": 2.5, "I88–C84": 3.37}, "stiff_vibrations_per_cm": [2155, 2157], "bonded_neighbours_Å": {"Si49": "Si58 2.33, Si56 2.34, Si46 2.36, I88 2.50", "C84": "F85 1.32, F87 1.32, F86 1.32", "I88": "Si49 2.50"}, "hirshfeld_charges_e": {"Si49": 0.06, "C84": 0.25, "I88": -0.02}, "moments_muB": {"cell": 1.0, "C84": 0.7}, "gap_eV": {"r²SCAN+rVV10": 2.02, "HSE06-D3(BJ)": 2.41}, "dipole_e_Å": -0.16}, {"state": "the surface after the step", "is": "a minimum", "lengths_Å": {"Si49–I88": 2.49}, "stiff_vibrations_per_cm": [2155, 2157], "bonded_neighbours_Å": {"Si49": "Si58 2.34, Si56 2.34, Si46 2.36, I88 2.49", "I88": "Si49 2.49"}, "hirshfeld_charges_e": {"Si49": 0.06, "I88": -0.01}, "gap_eV": {"r²SCAN+rVV10": 2.07, "HSE06-D3(BJ)": 2.5}, "band_edges_from_the_vacuum_eV": {"r²SCAN+rVV10": {"highest_filled": -5.46, "lowest_empty": -3.39}, "HSE06-D3(BJ)": {"highest_filled": -5.71, "lowest_empty": -3.21}}, "dipole_e_Å": -0.11}, {"state": "the leaving gas", "is": "a molecule of CF₃", "bonded_neighbours_Å": {"C84": "F87 1.32, F85 1.32, F86 1.32"}, "hirshfeld_charges_e": {"C84": 0.25}, "moments_muB": {"molecule": 1.0, "C84": 0.74}, "homo_lumo_gap_eV": {"r²SCAN+rVV10": 3.85, "HSE06-D3(BJ)": 4.78}}]}, "structures": {"about": "Positions in Å of the reacting groups and the atoms that hold them, with the vacuum along +z. The minima and saddles are r²SCAN+rVV10's. The slab is periodic in its plane, so two bonded atoms may be printed a cell apart.", "the path's start": "Si46 5.77 2.71 12.96; Si49 5.77 4.11 14.82; Si56 3.84 5.42 14.88; Si58 7.69 5.42 14.88; C84 6.01 2.05 18.75; F85 6.21 1.80 20.04; F86 5.79 0.90 18.12; F87 7.12 2.60 18.25; I88 4.33 3.38 18.50", "the saddle": "Si46 5.76 2.71 12.95; Si49 5.76 4.12 14.79; Si56 3.84 5.42 14.87; Si58 7.69 5.42 14.88; C84 5.97 1.22 19.04; F85 5.63 0.91 20.29; F86 5.64 0.20 18.25; F87 7.28 1.39 18.99; I88 4.95 3.02 18.41", "the path's end": "Si46 5.77 2.70 13.00; Si49 5.76 4.18 14.84; Si56 3.82 5.47 14.85; Si58 7.71 5.47 14.85; C84 6.57 0.40 18.97; F85 6.08 0.36 20.19; F86 6.09 -0.59 18.23; F87 7.89 0.38 18.98; I88 5.78 3.08 17.08"}, "notes_on_the_results": {"doubts": ["One of the potential's lowest adsorbed complexes reacted as DFT relaxed it, by this step or another, so there may be a way with no barrier.", "At the saddle none of the step's own bonds is clearly forming or breaking: each is either well beyond a bond's length or little changed by the unstable mode, in which I88 moves most. So it's either a very loose saddle or that of another motion on the way, such as a group's turning. Values that rest on it are this path's, and a better path may lie lower."]}, "run_times": ["search for the step's paths with the learned potential PET-MAD and D3(BJ) (88 atoms): 2,117 s on 16 vCPUs (AMD EPYC).", "starts for a second search with the learned potential PET-MAD and D3(BJ) (88 atoms): 359 s on 8 vCPUs (AMD EPYC).", "searches for saddles and their ends with a learned potential, and not DFT (88 atoms): 45 s on one shared H100.", "single points on a second search's paths with the learned potential PET-MAD and D3(BJ) (88 atoms): 105 s on 4 vCPUs (AMD EPYC).", "search for the lowest product with the learned potential PET-MAD and D3(BJ) (88 atoms): 133 s on 16 vCPUs (AMD EPYC).", "first guesses at the step's saddles with the learned potential PET-MAD and D3(BJ) (88 atoms): 278 s on 16 vCPUs (AMD EPYC).", "relaxations with a learned potential, and not DFT (84 atoms): 7 s on one shared H100.", "checks of the proposed structures with the learned potential PET-MAD and D3(BJ) (88 atoms): 45 s on 8 vCPUs (AMD EPYC).", "single points of a molecule or a capped cluster in HSE06-D3(BJ), ωB97M-V, r²SCAN+rVV10, in a triple-zeta basis, in PySCF, 7 runs (4 to 18 atoms): 73 to 454 s each on 8 vCPUs (AMD EPYC, Intel Xeon)."]}